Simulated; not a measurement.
{"material": "amorphous Zr₇₁Ta₁₉Cu₁₀", "nominal_atomic_percent": {"Cu": 10.0, "Ta": 19.0, "Zr": 71.0}, "how_its_cells_were_made": "The learned potential PET-MAD-S 1.6 cooled 6 melts of about 100 atoms (starting temperature 2100 to 2400 K) at 16 to 50 K/ps, with its pressure corrected to DFT's, to 45% of their starting temperature, and then to 300 K in a few ps. VASP, in r²SCAN at one k-point, without spin, then relaxed each glass's atoms and volume at 0 K. So fast a quench leaves more disorder than a real glass has, and the composition may really crystallise or unmix.", "cell": "Number 3 of 6. One cell's values scatter about the glass's.", "atoms_in_the_cell": {"Cu": 10, "Ta": 18, "Zr": 69}, "structure": {"method": "A learned potential's quench, relaxed in r²SCAN by VASP.", "cubic_cell_side_angstrom": 12.721, "positions_angstrom": {"Cu": [[4.11, 7.93, 11.48], [9.12, 9.96, 11.1], [6.07, 7.77, 0.32], [6.18, 1.49, 4.54], [7.46, 2.32, 0.27], [12.6, 4.43, 1.16], [10.09, 0.38, 6.72], [4.74, 11.3, 0.15], [3.64, 11.89, 10.56], [10.56, 6.53, 4.36]], "Ta": [[3.99, 8.82, 1.19], [10.96, 5.28, 8.66], [9.79, 4.71, 6.19], [1.27, 0.48, 10.85], [6.21, 1.65, 8.48], [7.59, 2.55, 2.78], [1.85, 7.88, 5.0], [3.18, 6.69, 2.86], [3.84, 9.47, 6.59], [7.92, 11.73, 0.21], [4.48, 5.77, 0.66], [4.05, 9.29, 3.85], [0.56, 10.85, 9.79], [1.25, 1.47, 8.3], [8.51, 5.02, 3.59], [7.62, 6.71, 5.75], [1.63, 1.27, 5.53], [6.32, 10.21, 2.2]], "Zr": [[4.83, 3.02, 0.4], [5.53, 7.71, 8.27], [5.63, 11.21, 8.36], [8.24, 12.07, 9.46], [8.35, 8.71, 0.53], [7.47, 0.19, 6.5], [8.02, 5.6, 8.46], [12.63, 6.11, 6.33], [11.45, 12.31, 4.22], [9.55, 2.18, 4.76], [6.82, 6.67, 10.86], [11.84, 9.15, 4.62], [0.63, 1.56, 2.75], [9.12, 1.43, 11.34], [9.99, 3.58, 1.4], [11.95, 2.67, 6.72], [11.96, 2.97, 9.94], [6.46, 3.6, 10.65], [9.51, 10.48, 6.23], [11.84, 3.97, 3.95], [3.68, 1.74, 3.51], [9.35, 4.49, 11.13], [6.17, 9.86, 11.18], [1.72, 11.07, 4.77], [11.0, 9.74, 8.95], [11.16, 0.34, 9.19], [5.31, 4.35, 3.26], [4.75, 6.58, 5.55], [8.88, 8.54, 3.69], [2.89, 0.83, 0.31], [6.62, 9.5, 5.53], [0.86, 9.21, 7.27], [2.75, 6.63, 7.59], [12.15, 5.54, 11.58], [12.55, 11.93, 6.91], [2.08, 10.31, 12.22], [4.14, 2.2, 6.53], [1.86, 3.45, 11.71], [10.26, 10.44, 1.85], [2.35, 4.02, 1.97], [3.66, 5.58, 10.51], [9.88, 7.36, 10.68], [0.67, 7.41, 9.74], [5.85, 0.44, 1.82], [8.0, 8.99, 8.62], [10.13, 7.63, 6.91], [5.9, 0.49, 11.26], [2.86, 12.06, 7.78], [3.11, 11.62, 2.29], [11.03, 11.77, 11.76], [1.19, 9.18, 2.24], [12.09, 1.94, 12.63], [10.36, 6.62, 1.28], [2.16, 4.38, 5.1], [4.77, 11.95, 5.01], [8.1, 11.99, 3.71], [11.97, 8.85, 12.29], [3.72, 2.09, 9.77], [6.23, 7.29, 2.98], [7.43, 5.21, 0.83], [0.13, 11.9, 1.37], [1.52, 4.31, 8.53], [9.86, 0.68, 1.72], [9.05, 2.62, 8.25], [5.02, 4.58, 8.09], [7.02, 3.65, 5.89], [3.21, 9.36, 9.51], [1.76, 6.9, 0.24], [0.23, 6.43, 3.07]]}}, "density": {"method": "The volume that VASP's r²SCAN gave after the learned potential's quench.", "known_error": "Against 31 measured amorphous metals it was 3% high on average, and its root-mean-square error in a change was 9%.", "g_per_cm3": 8.22}, "resistivity": {"method": "Calculated by the Kubo–Greenwood formula, in r²SCAN without spin, by our plane-wave PAW DFT code, at 500 eV on a shifted 3×3×3 mesh. The formula's delta function is broadened to a half-width of 0.1 eV at 1/e of its height. The conductivity is averaged over the axes. The structure is VASP's relaxed one, with no thermal motion, so the temperature enters only by the Fermi function. Spin–orbit coupling, localisation beyond the cell, and a real sample's impurities, voids and surfaces are left out.", "known_error": "It narrowly missed our bar on 93 measured amorphous metals with under 40% of Mn, Fe and Co. It was about 10% low on average, and the root-mean-square error of the logarithm was 26% (32% among films), against 53% for one constant. By a split made afterwards, the 71 that are based on transition metals give 21% against 28%, with 83% of clearly different pairs in the right order, where our bar is 85%. All ten that measure over 300 µΩ cm came out at 0.4 to 0.7 of that. Only one of the 93 held nitrogen, and none was a boride or phosphide of an early transition metal.", "cautions": ["Some of these results are doubtful; see the notes after them."], "at_300_k_microohm_cm": 149.0, "at_other_broadenings_microohm_cm": {"0.05 eV": 148.0, "0.2 eV": 145.0, "0.4 eV": 139.0}, "notes_on_the_results": {"cautions": ["In this cell, Bragg reflections are stronger than in most of our glasses, and such partial order can lower the resistivity.", "Among the checked alloys that were calculated at 100 to 200 µΩ cm, one constant did as well as this method (22%), so a small difference from another such alloy may not be real."]}}, "density_of_states": {"method": "Our sums over the same levels, in r²SCAN without spin, by our plane-wave PAW DFT code, each broadened by exp(−x²/s²) with s = 0.15 eV, and counting both spins.", "known_error": "It wasn't checked against measurements. A measured Sommerfeld coefficient is larger than the bare one, by the electrons' coupling to vibrations and spins.", "at_the_fermi_level_per_ev_and_atom": 1.1}, "run_times": ["r²SCAN ground state and Kubo–Greenwood sums in our DFT code (97 atoms): 501 s on 16 vCPUs (AMD EPYC)."]}